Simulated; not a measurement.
{"formula": "Sc4BiSe2", "space_group": "Cmcm", "property": "electric field gradients and quadrupole couplings", "method": {"name": "r²SCAN", "program": "dft", "known_error": "In our tests on 74 crystals, 83 quadrupole couplings of various elements lay typically 10% from the measured ones, and within 25% four times in five, though small ones can be far off."}, "notes": ["The gradients are for atoms at rest. Vzz is the tensor's principal value of largest size. A coupling is the size of eQVzz/h, for the isotope's tabulated quadrupole moment Q (Stone, IAEA, INDC(NDS)-0833, 2021, and for Bi arXiv:2503.19488). A site's number counts its element's sites in the structure's order. The gradients are calculated with harder PAW data than usual, which can change the gradients at elements other than Bi by about a tenth.", "Spin–orbit coupling is left out, which can move the gradients at and beside Bi. In our tests it moved some heavy elements' by next to nothing, and Bi's in Bi₂Se₃ by over half."], "caution": "Some of these results are doubtful; see the notes after them.", "structure": {"cell": {"a": 3.942, "b": 12.678, "c": 12.73}, "sites": [["Sc", "4a", 0, 0, 0], ["Sc", "4c", 0, 0.4301, 0.25], ["Sc", "8f", 0, 0.2627, 0.6226], ["Bi", "4c", 0, 0.1044, 0.25], ["Se", "8f", 0, 0.3659, 0.0564]], "relaxed_in": "r²SCAN", "starting_structure": "a calculated one from the Alexandria database"}, "values": {"sites": {"Sc1": {"Vzz_1e21_V_per_m2": 2.79, "asymmetry": 0.14, "isotope": "45Sc", "quadrupole_coupling_size_MHz": 14.8, "highest_NQR_line_MHz": 3.17}, "Sc2": {"Vzz_1e21_V_per_m2": 1.13, "asymmetry": 0.46, "isotope": "45Sc", "quadrupole_coupling_size_MHz": 6.01, "highest_NQR_line_MHz": 1.26}, "Sc3": {"Vzz_1e21_V_per_m2": -2.71, "asymmetry": 0.05, "isotope": "45Sc", "quadrupole_coupling_size_MHz": 14.4, "highest_NQR_line_MHz": 3.08}, "Bi": {"Vzz_1e21_V_per_m2": -23.4, "asymmetry": 0.96, "Vzz_axis": "along a", "isotope": "209Bi", "quadrupole_coupling_size_MHz": 239, "highest_NQR_line_MHz": 36.7}, "Se": {"Vzz_1e21_V_per_m2": -3.4, "asymmetry": 0.64}}}, "ground_state": {"method": "r²SCAN", "program": "dft", "energy_above_hull_meV_per_atom": 51, "magnetic_order": "none"}, "notes_on_the_results": {"notes": ["By Löwdin's projections, Bi's p orbital along the axis of Vzz holds 1.37 electrons, and the two across it 1.36 each on average. These counts move charge from anions to cations, so they compare only between sites with like neighbours, and to about 0.03 electron. In our tests an imbalance of under 0.2 electron followed the gradient poorly.", "At Sc1, Sc2, Sc3 and Se, a coarser mesh of k-points may change the gradient by up to a quarter, or by 0.04 × 10²¹ V/m² where it is small.", "Where the asymmetry is near 1, Vzz's sign and axis say little."]}, "run_times": {"this_property": ["r²SCAN single point with electric field gradients, 2 runs (14 atoms, 800 eV cutoff): 35 s (324 k-points) and 73 s (640 k-points) on 16 vCPUs (AMD EPYC).", "r²SCAN single point (14 atoms, 324 k-points): 18 s on 16 vCPUs (AMD EPYC).", "Together these used 34 vCPU-minutes."]}}